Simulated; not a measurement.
{"property": "XPS core-level shifts at a defect", "host": "zinc-blende CdTe", "formula": "CdTe", "space_group": "F-43m", "defect": "Ag on a site of Cd next to P on a site of Te", "symbol": "Ag_Cd–P_Te(+2)", "charge": 2, "series": ["Core-level shifts of Ag in zinc-blende CdTe", "Core-level shifts of P in zinc-blende CdTe", "Core-level shifts of the host's atoms around a guest on a site of Cd next to P on a site of Te in zinc-blende CdTe"], "method": "Every value is calculated by DFT, and not measured, in the plane-wave PAW program VASP 6.6.1. The cell has 216 sites, on a lattice from r²SCAN in our DFT code, with one mean-value k-point, a cutoff of 320 eV and the PAW files Ag, Cd, P_GW and Te_GW. The start is the lowest state of this charge in an earlier search of many sites, shapes and spins, in r²SCAN and HSE06. Its relaxation is in the meta-GGA r²SCAN, as a closed shell. That state's bonds, charges and core levels are used to choose at most three atoms, within 5.5 Å of the defect. On that structure, r²SCAN, the screened hybrid HSE06 and the GGA PBEsol give each one's binding energy as the difference of two total energies (ΔSCF), without and with a whole core hole. Its electron leaves the cell, the valence electrons relax, and the atoms and the other core electrons are held. The hole has no spin, and there is no spin–orbit coupling. Such an energy holds a constant of the PAW file, so only its shift is given, from a reference in the same supercell. Our own code aligns each cell with the perfect one by its far atoms' core levels, and takes out the potential of a charged defect's images, as Kumagai and Oba's point charges (Phys. Rev. B 89, 195205) in the crystal's calculated static permittivity. Bader charges are from critic2, with the smooth valence density summed in the whole density's basins, so they can differ from all-electron ones. The warm-ups start from neutral atoms' density, which in a charged cell draws a harmless warning from VASP's mixer (BRMIX).", "definitions": "A positive shift is to a higher binding energy. It's that between two peaks of one sample, with one Fermi level, in the limit of few defects. A defect that moves the Fermi level also moves all the peaks together, which isn't counted. A charged defect's own potential is counted, with no screening by free carriers or by a nearby defect of the other sign. The initial-state part is from the Kohn–Sham core level in the ground state, and the screening part is the rest, which is negative where the electrons screen the hole better than at the reference. The final state is the one that an SCF with a closed shell reached, and there are no satellites, widths or intensities. Few atoms lie beside a dilute defect, so a shift doesn't show that its peak could be seen. A small v is a vacancy.", "lab_check": "This method missed its lab check, whose mark was a mean miss of 25%. On 36 shifts of a host's atom with one or two known bonds changed, r²SCAN's mean miss was 0.63 eV, or 56% of the measured shifts' mean size (59% in HSE06 and 52% in PBEsol). Of the 34 that were measured at 0.3 eV or more, it gave 33 the right sign and 1 almost no shift, but it gave the smaller shift of Si–H in silicon the wrong sign. All are lines of O, C, Si, Ge or As, so no metal's line was checked, and none was measured at a lone defect in a bulk crystal. They are of the same bond at a surface, at an interface or in a film, where its strain, screening and charge differ. Our shift was too large in 13 of the 14 where our defect was charged (mostly O–H), and too small in 15 of the 22 where it was neutral. On 6 shifts between two forms of a guest, mostly in heavily doped or implanted samples, r²SCAN's mean miss was 2.55 eV (89%), with every sign right. Most of that miss is from two shifts in SiO₂ between forms of opposite charge, which it made about 2.5 times too large.", "known_error": "In our tests in r²SCAN, a cell about twice as large moved 35 shifts at 16 charged defects by a mean 0.02 eV (1.5% of their mean size) and at most 0.08, and 12 shifts at 6 neutral ones by a mean 0.04 eV (6%) and at most 0.15, at a deep defect in silicon. A cutoff of 600 eV with harder PAW files for the light elements moved 20 shifts by a mean 0.01 eV (0.7%). Like atoms' core levels in the perfect cells differ by up to 0.04 eV, and mostly by under 0.01, so a shift of under 0.1 eV means little. Searching 61 defects again, with three times the random moves, found a lower state at 7 of their 183 stable charges (4%).", "notes": ["In our tests on a few gas molecules, the frozen core of this PAW file for P made P 2p shifts about 8% larger than all-electron ΔSCF's in PySCF."], "lines": [{"line": "Ag 3d", "atom": "Ag1", "which": "the defect's own Ag", "neighbours_in_r²SCAN": "1 P at 2.33 Å and 1 Te at 2.59 Å", "Bader_charge_in_r²SCAN_e": 0.04, "against": "the line of Ag_Cd(-1) in the same crystal", "shift_eV": {"r²SCAN": 1.45, "HSE06": 1.45, "PBEsol": 1.26}, "agreement_between_methods": "The three methods agree on the sign. They span 0.19 eV, or 14% of their mean size.", "parts_in_r²SCAN_eV": {"initial_state": 1.43, "screening": 0.02}, "alignment_and_images_included_in_r²SCAN_eV": 0.54, "reference_sites_in_r²SCAN": [{"neighbours": "4 Te at 2.79 Å", "Bader_charge_e": 0.14}]}, {"line": "P 2p", "atom": "P2", "which": "the defect's own P", "neighbours_in_r²SCAN": "1 Ag at 2.33 Å and 2 Te at 2.58 Å", "Bader_charge_in_r²SCAN_e": -0.19, "against": "the line of P_Te(-1) in the same crystal", "shift_eV": {"r²SCAN": 2.24, "HSE06": 2.36, "PBEsol": 1.97}, "agreement_between_methods": "The three methods agree on the sign. They span 0.39 eV, or 18% of their mean size.", "parts_in_r²SCAN_eV": {"initial_state": 2.12, "screening": 0.12}, "alignment_and_images_included_in_r²SCAN_eV": 0.56, "reference_sites_in_r²SCAN": [{"neighbours": "4 Cd at 2.51 Å", "Bader_charge_e": -0.78}]}, {"line": "Te 3d", "atom": "Te3", "which": "the Te whose bonds the defect changes most, or one of several such, which is on or near a site of its own, 2.6 Å from the nearest part of the defect", "neighbours_in_r²SCAN": "1 P at 2.58 Å and 3 Cd at 2.86 to 2.96 Å", "Bader_charge_in_r²SCAN_e": -0.32, "against": "the line of Te in the perfect crystal", "shift_eV": {"r²SCAN": 1.01, "HSE06": 1.03, "PBEsol": 0.91}, "agreement_between_methods": "The three methods agree on the sign. They span 0.12 eV, or 12% of their mean size.", "parts_in_r²SCAN_eV": {"initial_state": 1.08, "screening": -0.07}, "alignment_and_images_included_in_r²SCAN_eV": 0.35, "reference_sites_in_r²SCAN": [{"neighbours": "4 Cd at 2.84 Å", "Bader_charge_e": -0.6}]}], "structure_in_r²SCAN": {"shape": "One Ag lies 0.99 Å from a 4-fold site of Cd, with 1 P at 2.33 Å and 1 Te at 2.59 Å. One P lies between the sites, with 1 Ag at 2.33 Å and 2 Te at 2.58 Å. A 4-fold site of Te is empty, 2.95 Å from the Ag and 2.64 Å from the P. Those two atoms are 2.33 Å apart.", "largest_force_eV_per_Å": 0.03, "triplet_above_the_closed_shell_at_this_structure_and_k_point_eV": 1.45, "nearest_and_most_shifted_atoms": {"columns": "atom, x, y and z (Å from the defect's middle), Bader charge (e), and initial-state shift (eV; Ag 3d, Cd 3d, P 2p and Te 3d) from its own site in the perfect crystal, or for one of the defect's own atoms from its reference", "rows": ["Ag1 1.073 0.262 1.072 +0.04 +1.43", "P2 -0.137 -1.323 -0.136 -0.19 +2.12", "Te3 -0.884 -2.372 2.100 -0.32 +1.08", "Te4 2.100 -2.372 -0.884 -0.32 +1.08", "Te5 2.688 1.473 2.688 -0.50 +0.15", "Cd6 -2.876 -1.050 -2.876 +0.59 +0.80", "Cd7 1.093 3.117 -2.946 +0.57 +0.85", "Cd8 -2.946 3.116 1.093 +0.57 +0.85", "Cd9 0.665 -4.077 -2.670 +0.59 +0.43", "Cd10 -2.671 -4.077 0.665 +0.59 +0.43", "Cd11 4.169 2.834 0.724 +0.60 +0.37", "Cd12 0.724 2.834 4.169 +0.60 +0.37", "Cd13 4.076 -0.558 4.076 +0.60 +0.32", "Te14 -0.882 -2.317 -4.289 -0.57 +0.55", "Te15 -4.290 -2.318 -0.882 -0.57 +0.55", "Te16 -0.978 -5.611 -0.978 -0.57 +0.39", "Cd17 3.858 -0.587 -2.443 +0.61 +0.59", "Te18 -4.230 1.005 2.324 -0.58 +0.60", "Te19 2.325 1.005 -4.230 -0.58 +0.60"]}, "references": {"Ag_Cd(-1)": "One Ag lies on a 4-fold site of Cd, with 4 Te at 2.79 Å.", "P_Te(-1)": "One P lies on a 4-fold site of Te, with 4 Cd at 2.51 Å."}, "primitive_cell_Å": ["3.2787 -3.2787 0.0000", "-3.2787 0.0000 -3.2787", "3.2787 3.2787 0.0000"], "supercell_matrix": [[-3, -6, -3], [-3, 0, 3], [-3, 0, -3]], "nearest_image_Å": 19.7}, "run_times": ["r²SCAN relaxation in VASP, with core levels and a triplet's single point, 3 runs (216 atoms): 2,159 to 4,869 s each on 16 vCPUs (AMD EPYC, Intel Xeon).", "r²SCAN relaxation of the perfect cell in VASP, with core levels (216 atoms): 1,719 s on 16 vCPUs (AMD EPYC).", "r²SCAN single point in VASP, and its Bader charges in critic2, 4 runs (216 atoms): 1,297 to 2,111 s each on 16 vCPUs (AMD EPYC, Intel Xeon).", "r²SCAN single points without a core hole and with each, in VASP, from a semilocal warm-up, 4 runs (216 atoms): 1,586 to 4,617 s each on 16 vCPUs (AMD EPYC, Intel Xeon).", "HSE06 single point without a core hole, in VASP, from a semilocal warm-up, 4 runs (216 atoms): 4,945 to 7,126 s each on 16 vCPUs (AMD EPYC, Intel Xeon).", "HSE06 single point with a core hole, in VASP, from a semilocal warm-up, 6 runs (216 atoms): 4,794 to 7,590 s each on 16 vCPUs (AMD EPYC, Intel Xeon).", "PBEsol single points without a core hole and with each, in VASP, from a semilocal warm-up, 4 runs (216 atoms): 1,356 to 4,207 s each on 16 vCPUs (AMD EPYC, Intel Xeon).", "PBEsol single point without a core hole, in VASP, from a semilocal warm-up (216 atoms): 646 s on 16 vCPUs (Intel Xeon)."]}